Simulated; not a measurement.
{"formula": "NaBaPdH3", "space_group": "P6_3/mmc", "property": "infrared spectrum", "method": {"name": "r²SCAN, from the harmonic vibrations at Γ and the Born charges", "program": "dft", "known_error": "In our tests of r²SCAN on 200 measured infrared and Raman lines of 41 crystals, half of the frequencies were within 1.6% and nine in ten within 7%, soft ones worst, but no intensity was compared with a measurement."}, "notes": ["By symmetry, the optical modes are A1g + E1g + 4E2g, seen in Raman spectra alone; 3A2u + 4E1u, seen in infrared spectra alone; and A2g + 3B1g + B1u + 2B2u + 2E2u, seen in neither.", "Only a few kinds of bond are examined in naming a mode's motion, so it may also stretch others.", "The lines are at their harmonic, transverse frequencies. Stability away from Γ wasn't calculated. Intensities are areas, averaged over directions and for a mole of the formula as it's written. A relative one has the largest as 100, and is null where symmetry forbids the line. Brackets give the direction of the field that is absorbed. Only the main shares of the kinetic energy are given.", "The remaining notes are on the crystal's structure and ground state.", "The gap in r²SCAN is typically 20 to 30% too narrow, by our tests."], "caution": "Some of these results are doubtful; see the notes after them.", "values": {"infrared_active_lines": 7, "strongest_line_cm-1": 279, "its_intensity_km_per_mol": 1678, "total_intensity_km_per_mol": 3974, "highest_polar_longitudinal_frequency_cm-1": 1424, "lines": [{"frequency_cm-1": 61, "symmetry": "E2g", "relative_intensity": null, "raman_active": true, "kinetic_energy": "Pd 69%, Ba 31%", "motion": "shifts PdH₃ groups"}, {"frequency_cm-1": 76, "symmetry": "B1g", "relative_intensity": null, "raman_active": false, "kinetic_energy": "Ba 77%, Pd 23%"}, {"frequency_cm-1": 84, "symmetry": "A2u (∥ c)", "relative_intensity": 7, "raman_active": false, "kinetic_energy": "Pd 50%, Ba 48%"}, {"frequency_cm-1": 93, "symmetry": "E1u (⊥ c)", "relative_intensity": 4, "raman_active": false, "kinetic_energy": "Pd 59%, Ba 38%", "motion": "shifts PdH₃ groups"}, {"frequency_cm-1": 96, "symmetry": "B1g", "relative_intensity": null, "raman_active": false, "kinetic_energy": "Pd 77%, Ba 23%", "motion": "shifts PdH₃ groups"}, {"frequency_cm-1": 97, "symmetry": "E2g", "relative_intensity": null, "raman_active": true, "kinetic_energy": "Ba 69%, Pd 30%"}, {"frequency_cm-1": 113, "symmetry": "E2u", "relative_intensity": null, "raman_active": false, "kinetic_energy": "Na 97%"}, {"frequency_cm-1": 122, "symmetry": "A2u (∥ c)", "relative_intensity": 0, "raman_active": false, "kinetic_energy": "Na 86%"}, {"frequency_cm-1": 157, "symmetry": "E1u (⊥ c)", "relative_intensity": 0, "raman_active": false, "kinetic_energy": "Na 84%"}, {"frequency_cm-1": 247, "symmetry": "B2u", "relative_intensity": null, "raman_active": false, "kinetic_energy": "Na 100%"}, {"frequency_cm-1": 279, "symmetry": "E1u (⊥ c)", "relative_intensity": 100, "raman_active": false, "kinetic_energy": "H 95%", "motion": "bends PdH₃ groups"}, {"frequency_cm-1": 303, "symmetry": "E2g", "relative_intensity": null, "raman_active": true, "kinetic_energy": "H 100%", "motion": "bends PdH₃ groups"}, {"frequency_cm-1": 317, "symmetry": "A2g", "relative_intensity": null, "raman_active": false, "kinetic_energy": "H 100%", "motion": "turns PdH₃ groups"}, {"frequency_cm-1": 338, "symmetry": "B1u", "relative_intensity": null, "raman_active": false, "kinetic_energy": "H 100%", "motion": "turns PdH₃ groups"}, {"frequency_cm-1": 446, "symmetry": "E1g", "relative_intensity": null, "raman_active": true, "kinetic_energy": "H 100%", "motion": "turns PdH₃ groups"}, {"frequency_cm-1": 498, "symmetry": "E2u", "relative_intensity": null, "raman_active": false, "kinetic_energy": "H 97%", "motion": "turns PdH₃ groups"}, {"frequency_cm-1": 598, "symmetry": "A2u (∥ c)", "relative_intensity": 45, "raman_active": false, "kinetic_energy": "H 97%", "motion": "bends PdH₃ groups"}, {"frequency_cm-1": 677, "symmetry": "B1g", "relative_intensity": null, "raman_active": false, "kinetic_energy": "H 100%", "motion": "bends PdH₃ groups"}, {"frequency_cm-1": 1397, "symmetry": "E2g", "relative_intensity": null, "raman_active": true, "kinetic_energy": "H 99%", "motion": "stretches Pd–H antisymmetrically"}, {"frequency_cm-1": 1399, "symmetry": "E1u (⊥ c)", "relative_intensity": 80, "raman_active": false, "kinetic_energy": "H 99%", "motion": "stretches Pd–H antisymmetrically"}, {"frequency_cm-1": 1550, "symmetry": "B2u", "relative_intensity": null, "raman_active": false, "kinetic_energy": "H 100%", "motion": "stretches Pd–H symmetrically"}, {"frequency_cm-1": 1564, "symmetry": "A1g", "relative_intensity": null, "raman_active": true, "kinetic_energy": "H 100%", "motion": "stretches Pd–H symmetrically"}]}, "structure": {"cell": {"a": 6.066, "c": 6.055}, "sites": [["Na", "2a", 0, 0, 0], ["Ba", "2c", "1/3", "2/3", 0.25], ["Pd", "2d", "1/3", "2/3", 0.75], ["H", "6h", 0.8312, 0.6624, 0.25]], "relaxed_in": "r²SCAN", "starting_structure": "a measured one from the Crystallography Open Database"}, "ground_state": {"method": "r²SCAN", "program": "dft", "energy_above_hull_meV_per_atom": 0, "magnetic_order": "none"}, "notes_on_the_results": {"notes": ["The second strongest line, at 1399 cm⁻¹, is 80% as strong as the strongest, so a small error could make them change places.", "The Born charges, as means over directions and each element's atoms, are 1.10 for Na, 2.18 for Ba, −1.36 for Pd and −0.64 for H. A line's dipole needn't follow from the mean Born charges, since their principal values run from 1.78 to 2.98 for Ba and from −2.40 to −0.84 for Pd."]}, "run_times": {"this_property": ["r²SCAN DFPT Γ-point phonons, permittivity and Born charges with their ground state (12 atoms, 5×5×5 k-mesh, further k-points of its own for the field's response): 29 s on 16 vCPUs (Intel Xeon).", "r²SCAN DFPT Γ-point phonons with their ground state (12 atoms, 7×7×7 k-mesh): 37 s on 16 vCPUs (Intel Xeon).", "Together these used 18 vCPU-minutes."]}}